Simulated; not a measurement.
{"formula": "BaAgAl2", "space_group": "R-3m", "property": "Bader charges", "method": {"name": "r²SCAN, with Bader's analysis of the density", "program": "our DFT code", "known_error": "In our tests on over 100 crystals, our DFT code's and VASP's mean charges of an element differed by 0.01 e in the median, and by about 0.3 e at most, in perchlorates, where our DFT code's match a calculation with all the electrons."}, "notes": ["A Bader charge is not an oxidation state: in a salt it's usually smaller, and in an alloy it also counts how the atoms share the space.", "Our own script averages the atoms' charges, and gives any maximum of the density on a bond between two like atoms of a non-metal or metalloid to those atoms.", "Electrons between the atoms, as in an electride, count as an atom's unless the density has a maximum there."], "caution": "The crystal's structure or ground state is in some doubt; see the notes after the results.", "values": {"mean_charges_e": {"Ba": 1.16, "Ag": -1.9, "Al": 0.37}, "mean_basin_volumes_Å3": {"Ba": 32.0, "Ag": 33.0, "Al": 21.6}}, "structure": {"cell": {"a": 4.484, "c": 18.632}, "sites": [["Ba", "3a", 0, 0, 0], ["Ag", "3b", 0, 0, 0.5], ["Al", "6c", 0, 0, 0.1976]], "relaxed_in": "r²SCAN", "starting_structure": "a calculated one from the Alexandria database"}, "ground_state": {"method": "r²SCAN", "program": "our DFT code", "energy_above_hull_meV_per_atom": 62, "magnetic_order": "ferromagnetic"}, "notes_on_the_results": {"notes": ["The remaining notes are on the crystal's structure and ground state.", "DFT often gives a metal weak moments that the real one lacks, so this one's may not be real."]}, "run_times": {"this_property": ["Our DFT code, r²SCAN single point with Bader charges (4 atoms, 2,646 k-points, spin-polarised): 41 s on 16 vCPUs (Intel Xeon)."]}}